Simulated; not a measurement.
{"formula": "ZnMnTe2", "space_group": "P-4m2", "property": "electric field gradients and quadrupole couplings", "method": {"name": "r²SCAN+rVV10", "program": "dft", "known_error": "In our tests on 74 crystals, none a known magnet or with a U, 83 quadrupole couplings lay typically 10% from the measured ones, but small ones can be far off, and in four salts with nearly degenerate d orbitals Fe's Mössbauer splittings were mostly 1.6 to 3 times too large."}, "notes": ["The gradients are for atoms at rest. Vzz is the tensor's principal value of largest size. A coupling is the size of eQVzz/h, for the isotope's tabulated quadrupole moment Q (Stone, IAEA, INDC(NDS)-0833, 2021).", "Spin–orbit coupling is left out, which can move the gradients at and beside Te. In our tests it moved some heavy elements' by next to nothing, and Bi's in Bi₂Se₃ by over half.", "The gradients are those of the magnetic state, whose order, uneven filling of the orbitals or slight distortion can give a site a gradient or an asymmetry that the structure's symmetry forbids. Where it makes a site's atoms differ, the largest is given. An NQR line leaves out the hyperfine field of that order, which would split it.", "The remaining notes are on the crystal's structure and ground state.", "Without a U, the gap in r²SCAN+rVV10 of a compound with moments on an open d shell can be several times too narrow.", "With spin–orbit coupling a gap in r²SCAN+rVV10 is usually too narrow, so it needn't be nearer the real one than the gap without.", "r²SCAN+rVV10 can choose the wrong magnetic order, or give one to a crystal that really has none."], "caution": "Some of these results are doubtful; see the notes after them.", "structure": {"cell": {"a": 4.34, "c": 6.246}, "sites": [["Zn", "1a", 0, 0, 0], ["Mn", "1c", 0.5, 0.5, 0.5], ["Te", "2g", 0, 0.5, 0.2419]], "relaxed_in": "r²SCAN+rVV10", "starting_structure": "a calculated one from the Materials Project"}, "values": {"sites": {"Zn": {"Vzz_1e21_V_per_m2": 0.27, "asymmetry": 0.0, "isotope": "67Zn", "quadrupole_coupling_size_MHz": 0.8, "highest_NQR_line_MHz": 0.24}, "Mn": {"Vzz_1e21_V_per_m2": -1.02, "asymmetry": 0.0, "Vzz_axis": "along c", "isotope": "55Mn", "quadrupole_coupling_size_MHz": 8.16, "highest_NQR_line_MHz": 2.45}, "Te": {"Vzz_1e21_V_per_m2": -10.1, "asymmetry": 0.87}}}, "ground_state": {"method": "r²SCAN+rVV10", "program": "dft", "energy_above_hull_meV_per_atom": 21, "magnetic_order": "antiferromagnetic"}, "notes_on_the_results": {"notes": ["By Löwdin's projections, Mn's d orbitals hold 5.39 electrons, and dxy + dx²−y² − (dxz + dyz)/2 − dz² is −0.03, with z along the axis of Vzz. These counts move charge from anions to cations, so they compare only between sites with like neighbours, and to about 0.03 electron. A positive imbalance makes Vzz more positive, but uneven p orbitals, which aren't counted, often outweigh it.", "Where the asymmetry is near 1, Vzz's sign and axis say little."]}, "run_times": {"this_property": ["r²SCAN+rVV10 single point with electric field gradients (8 atoms, 144 k-points, spin-polarised): 39 s on 4 vCPUs (AMD EPYC).", "r²SCAN+rVV10 single point (8 atoms, 144 k-points, spin-polarised): 49 s on 4 vCPUs (AMD EPYC).", "Together these used 5.9 vCPU-minutes."]}}